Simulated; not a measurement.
{"material": "P-3m1 PdTe₂(0001) on P6₃/mmc AuSn(10-10)", "family": "joints between two conductors", "design": {"substrate": "AuSn", "film": "PdTe2", "fit": 1}, "method": "One abrupt interface between two stoichiometric slabs in vacuum, at 0 K, with the film strained to the substrate. Indices are on the axes of each space group's standard setting. Each crystal was relaxed beforehand in r²SCAN+rVV10 in VASP. The learned potential PET-MAD ranked its faces and endings, and with D3 chose the arrangement, and but for magnetic metals and some other magnets set the film's thinning and inner displacements and each slab's far face, which DFT holds as they are. r²SCAN+rVV10 in our DFT code (PAW, 480 eV, dipole correction) relaxed up to 6 Å on each side of the interface, and the same atoms of each slab alone, for up to three pairs of endings. The values are those of the pair with the highest work of separation less the cost of its two cuts, which is the potential's less what the bare slabs gain in DFT.", "check_against_measurements": {"summary": "The works were compared with published values for 30 pairs. The 6 pairs of solid elements, whose values rest on estimated surface energies, were 0.27 J/m² off (root mean square), but the 24 of a metal on a carbide, nitride or boride, mostly measured as liquid drops and then raised by 28% (the median by which the solid metals' calculated surface energies exceed their liquids' measured surface tensions), were 1.3 J/m² too high on average, and their differences hardly beat predicting none (1.15 against 1.26 J/m²). The work functions of 41 faces, nearly all of elements, were 0.31 eV off, and 0.11 eV too low on average. Works between other compounds, and the distance, are unchecked. About a fifth of the library was added after this comparison: most of its magnets, ordered alloys and semimetals, every crystal of over 24 atoms, and those with Pr, Nd or a noble gas.", "properties": {"work of separation": {"bar": "missed, with an error in a change of 1.18 J/m², against a bar of 0.45 and 1.44 for predicting no change", "least_change_taken_as_resolved": "1.45 J/m²"}, "contact potential": {"bar": "missed, with an error in a change of 0.41 eV, against a bar of 0.30 and 0.82 for predicting no change", "least_change_taken_as_resolved": "0.45 eV"}}}, "warnings": ["Nothing tests how far the two crystals would react in time, or whether this interface could be grown. Other faces, endings or oxygen contents can give very different values."], "substrate": {"formula": "AuSn", "space_group": "P6_3/mmc", "lattice_lengths_A": [4.334, 4.334, 5.586], "face": "(10-10)", "cells_in_the_ending": 1, "outer_planes_before_relaxing": "Sn, Au₂ at 1.3 Å, Sn at 2.5 Å", "on_the_relaxed_bare_face": "each element's outermost atom lies at a depth of 0.0 Å for Sn and 1.2 Å for Au", "bare_work_function_eV": 4.35}, "film": {"formula": "PdTe2", "space_group": "P-3m1", "lattice_lengths_A": [4.056, 4.056, 5.169], "face": "(0001)", "cells_in_the_ending": 1, "outer_planes_before_relaxing": "Te, Pd at 1.4 Å, Te at 2.7 Å", "on_the_relaxed_bare_face": "each element's outermost atom lies at a depth of 0.0 Å for Te and 1.4 Å for Pd", "note": "The lattice lengths are the unstrained crystal's, and the bare levels the strained film's.", "bare_work_function_eV": 4.88}, "fit": "7 cells of PdTe₂(0001) on 4 of AuSn(10-10), with [1-100] along [1-21-3], in 96.8 Å² and 127 atoms; the film is strained by +0.7% and −3.5% in the plane and +2.2% along its normal", "values": {"work_of_separation_J_per_m2": 0.79, "shortest_distance_across_A": 2.8, "contact_potential_eV": 0.53}, "standard_errors": {}, "definitions": {"work_of_separation_J_per_m2": "The energy to part the interface into two relaxed slabs, with the film still strained.", "shortest_distance_across_A": "The shortest distance between an atom of the substrate and one of the film.", "contact_potential_eV": "The film's work function less the substrate's, on the bare faces that join."}, "search": ["the learned potential PET-MAD, with D3's dispersion, relaxed 32 placings, and has a work of separation of 0.84 J/m² for this one", "AuSn ends, before relaxing and in one cell of its face, in Sn, Au₂ at 1.3 Å, Sn at 2.5 Å", "PdTe₂ ends, before relaxing and in one cell of its face, in Te, Pd at 1.4 Å, Te at 2.7 Å"], "other_endings": [], "bonding": "shortest distance across 2.80 Å (Te–Sn, the film's atom first); contacts within 1.17 times their covalent radii and 0.7 Å of both atoms' shortest: Te–Sn 6.2 per nm² at 2.80–3.19 Å", "structure": {"cell_A": [[4.334, 5.586, 0.0], [-8.669, 11.171, 0.0], [0.0, 0.0, 43.2]], "symbols": "Sn Au Au Sn Sn Au Au Sn Sn Au Au Sn Sn Au Au Sn Sn Au Au Sn Sn Au Au Sn Sn Au Au Sn Sn Au Au Sn Sn Au Au Sn Sn Au Au Sn Sn Au Au Sn Sn Au Au Sn Sn Au Au Sn Sn Au Au Sn Sn Au Au Sn Sn Au Au Sn Te Pd Te Te Pd Te Te Pd Te Te Pd Te Te Pd Te Te Pd Te Te Pd Te Te Pd Te Te Pd Te Te Pd Te Te Pd Te Te Pd Te Te Pd Te Te Pd Te Te Pd Te Te Pd Te Te Pd Te Te Pd Te Te Pd Te Te Pd Te Te Pd Te", "substrate_atoms": 64, "positions_from_the_learned_potential_A": [[-4.31, 6.98, 7.09], [-2.15, 5.58, 8.24], [-2.15, 8.39, 8.23], [0.02, 9.77, 9.35], [-2.17, 6.98, 10.73], [-4.33, 5.59, 11.89], [-4.33, 8.38, 11.89], [-2.17, 9.77, 13.14], [-4.33, 6.98, 14.39], [-2.15, 5.59, 15.65], [-2.17, 8.37, 15.6], [-0.01, 9.8, 16.76], [-2.19, 7.03, 18.16], [-4.34, 5.64, 19.34], [-4.38, 8.39, 19.3], [-2.16, 9.79, 20.46], [-4.31, 12.57, 7.09], [-2.15, 11.16, 8.24], [-6.48, 8.39, 8.23], [-4.32, 9.77, 9.35], [-2.17, 12.57, 10.73], [-4.33, 11.17, 11.89], [-4.33, 13.96, 11.89], [-6.5, 9.77, 13.14], [-4.33, 12.57, 14.39], [-2.18, 11.17, 15.6], [-2.17, 13.96, 15.62], [-4.34, 9.76, 16.78], [-2.14, 12.55, 18.11], [-4.31, 11.19, 19.28], [-4.32, 13.91, 19.2], [-6.54, 9.8, 20.42], [0.02, 1.4, 7.09], [-6.48, 11.16, 8.24], [-6.48, 13.97, 8.23], [-4.32, 15.36, 9.35], [-6.5, 12.57, 10.73], [-8.67, 11.17, 11.89], [0.0, 2.79, 11.89], [2.17, 4.19, 13.14], [0.0, 1.4, 14.39], [-6.5, 11.17, 15.61], [-6.5, 13.95, 15.62], [-4.33, 15.36, 16.76], [-6.51, 12.52, 18.13], [4.31, 5.57, 19.27], [0.05, 2.74, 19.38], [2.22, 4.11, 20.46], [0.02, 6.98, 7.09], [2.18, 5.58, 8.24], [-2.15, 2.8, 8.23], [0.02, 4.19, 9.35], [2.17, 6.98, 10.73], [0.0, 5.59, 11.89], [0.0, 8.38, 11.89], [-2.17, 4.19, 13.14], [0.0, 6.98, 14.39], [2.16, 5.59, 15.61], [2.17, 8.37, 15.64], [0.02, 4.17, 16.81], [2.18, 6.96, 18.15], [0.03, 5.61, 19.3], [-0.03, 8.38, 19.22], [-2.16, 4.18, 20.17], [2.32, 3.81, 36.11], [-5.55, 12.82, 34.7], [-4.13, 14.65, 33.32], [2.24, 3.71, 30.83], [-5.62, 12.72, 29.43], [-4.2, 14.55, 28.03], [2.2, 3.6, 25.57], [-5.72, 12.62, 24.14], [-4.28, 14.44, 22.7], [-1.4, 2.21, 36.11], [3.74, 5.64, 34.7], [0.82, 1.88, 33.32], [-1.47, 2.12, 30.83], [3.66, 5.54, 29.43], [0.75, 1.79, 28.03], [-1.51, 1.99, 25.6], [3.61, 5.45, 24.13], [0.67, 1.71, 22.65], [-0.16, 10.19, 36.11], [0.64, 8.03, 34.7], [-2.27, 4.27, 33.32], [-0.23, 10.1, 30.83], [0.57, 7.94, 29.43], [-2.34, 4.18, 28.03], [-0.31, 10.01, 25.74], [0.48, 7.84, 24.26], [-2.42, 4.08, 22.97], [-0.78, 6.2, 36.11], [0.02, 4.04, 34.7], [1.44, 5.87, 33.32], [-0.85, 6.11, 30.83], [-0.05, 3.95, 29.43], [1.37, 5.78, 28.03], [-0.93, 6.0, 25.63], [-0.08, 3.83, 24.19], [1.29, 5.68, 22.75], [-3.26, 12.58, 36.11], [-2.46, 10.42, 34.7], [-1.04, 12.25, 33.32], [-3.33, 12.49, 30.83], [-2.53, 10.33, 29.43], [-1.11, 12.16, 28.03], [-3.42, 12.38, 25.56], [-2.56, 10.22, 24.24], [-1.19, 12.02, 22.71], [-3.88, 8.6, 36.11], [-3.08, 6.43, 34.7], [-1.66, 8.26, 33.32], [-3.95, 8.5, 30.83], [-3.15, 6.34, 29.43], [-1.72, 8.17, 28.03], [-4.03, 8.41, 25.63], [-3.28, 6.25, 24.24], [-1.79, 8.06, 22.82], [-6.97, 10.99, 36.11], [-6.17, 8.83, 34.7], [-4.75, 10.66, 33.32], [-7.04, 10.89, 30.83], [-6.24, 8.74, 29.43], [-4.82, 10.56, 28.03], [-7.14, 10.8, 25.56], [-6.32, 8.62, 24.2], [-4.9, 10.46, 22.8]], "relaxed_positions_A": [[-4.31, 6.98, 7.09], [-2.15, 5.58, 8.24], [-2.15, 8.39, 8.23], [0.02, 9.77, 9.35], [-2.17, 6.98, 10.73], [-4.33, 5.59, 11.89], [-4.33, 8.38, 11.89], [-2.17, 9.77, 13.14], [-4.33, 6.98, 14.39], [-2.14, 5.59, 15.65], [-2.17, 8.36, 15.6], [-0.01, 9.79, 16.76], [-2.17, 7.04, 18.17], [-4.32, 5.63, 19.26], [-4.39, 8.39, 19.32], [-2.15, 9.82, 20.47], [-4.31, 12.57, 7.09], [-2.15, 11.16, 8.24], [-6.48, 8.39, 8.23], [-4.32, 9.77, 9.35], [-2.17, 12.57, 10.73], [-4.33, 11.17, 11.89], [-4.33, 13.96, 11.89], [-6.5, 9.77, 13.14], [-4.33, 12.57, 14.39], [-2.18, 11.17, 15.6], [-2.17, 13.96, 15.62], [-4.33, 9.76, 16.8], [-2.14, 12.56, 18.11], [-4.3, 11.16, 19.26], [-4.34, 13.9, 19.17], [-6.56, 9.78, 20.44], [0.02, 1.4, 7.09], [-6.48, 11.16, 8.24], [-6.48, 13.97, 8.23], [-4.32, 15.36, 9.35], [-6.5, 12.57, 10.73], [-8.67, 11.17, 11.89], [0.0, 2.79, 11.89], [2.17, 4.19, 13.14], [0.0, 1.4, 14.39], [-6.49, 11.18, 15.61], [-6.51, 13.96, 15.62], [-4.33, 15.37, 16.77], [-6.52, 12.5, 18.14], [4.31, 5.56, 19.27], [0.06, 2.75, 19.38], [2.24, 4.1, 20.48], [0.02, 6.98, 7.09], [2.18, 5.58, 8.24], [-2.15, 2.8, 8.23], [0.02, 4.19, 9.35], [2.17, 6.98, 10.73], [0.0, 5.59, 11.89], [0.0, 8.38, 11.89], [-2.17, 4.19, 13.14], [0.0, 6.98, 14.39], [2.16, 5.59, 15.62], [2.17, 8.37, 15.64], [0.01, 4.17, 16.84], [2.19, 6.98, 18.17], [0.06, 5.6, 19.31], [-0.02, 8.38, 19.23], [-2.15, 4.19, 20.19], [2.28, 3.77, 36.14], [-5.59, 12.78, 34.73], [-4.17, 14.61, 33.35], [2.21, 3.67, 30.87], [-5.66, 12.69, 29.46], [-4.24, 14.52, 28.06], [2.21, 3.62, 25.54], [-5.72, 12.63, 24.13], [-4.29, 14.46, 22.69], [-1.43, 2.17, 36.14], [3.7, 5.6, 34.73], [0.79, 1.84, 33.35], [-1.51, 2.08, 30.87], [3.63, 5.51, 29.46], [0.72, 1.75, 28.06], [-1.51, 2.0, 25.62], [3.59, 5.47, 24.13], [0.67, 1.71, 22.64], [-0.19, 10.15, 36.14], [0.61, 7.99, 34.73], [-2.31, 4.24, 33.35], [-0.27, 10.06, 30.87], [0.53, 7.9, 29.46], [-2.38, 4.14, 28.06], [-0.29, 10.02, 25.75], [0.47, 7.85, 24.29], [-2.44, 4.09, 22.97], [-0.81, 6.16, 36.14], [-0.01, 4.0, 34.73], [1.41, 5.83, 33.35], [-0.89, 6.07, 30.87], [-0.08, 3.91, 29.46], [1.34, 5.74, 28.06], [-0.94, 6.0, 25.64], [-0.08, 3.84, 24.19], [1.25, 5.7, 22.74], [-3.29, 12.55, 36.14], [-2.49, 10.39, 34.73], [-1.07, 12.22, 33.35], [-3.36, 12.45, 30.87], [-2.56, 10.29, 29.46], [-1.14, 12.12, 28.06], [-3.41, 12.4, 25.57], [-2.57, 10.22, 24.28], [-1.22, 12.03, 22.75], [-3.91, 8.56, 36.14], [-3.11, 6.4, 34.73], [-1.69, 8.23, 33.35], [-3.98, 8.46, 30.87], [-3.18, 6.3, 29.46], [-1.76, 8.13, 28.06], [-4.03, 8.43, 25.65], [-3.28, 6.27, 24.25], [-1.8, 8.07, 22.84], [-7.01, 10.95, 36.14], [-6.21, 8.79, 34.73], [-4.78, 10.62, 33.35], [-7.08, 10.86, 30.87], [-6.28, 8.7, 29.46], [-4.85, 10.53, 28.06], [-7.14, 10.82, 25.56], [-6.32, 8.63, 24.21], [-4.89, 10.45, 22.81]], "largest_force_eV_per_A": 0.047}, "run_times": ["structure search with the learned potential PET-MAD and D3 (127 atoms): 129 s on 16 vCPUs (AMD EPYC).", "r²SCAN+rVV10 relaxation of a slab in our DFT code, 3 runs (63 to 127 atoms): 65 to 281 s each on 16 vCPUs (Intel Xeon).", "r²SCAN+rVV10 single point of a slab in our DFT code, 3 runs (63 to 127 atoms): 59 to 345 s each on 16 vCPUs (AMD EPYC)."]}